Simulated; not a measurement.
{"formula": "La2Cu3Ag", "space_group": "Fmmm", "property": "relaxed structure and formation energy", "method": {"name": "r²SCAN", "program": "dft", "known_error": "On alloys and other crystals with few anions or none in our tests, it missed measured formation enthalpies by 0.05 eV per atom and volumes by 1.5% on average. Its competing phases and elements may have used any of our builds. Put on one zero, their energies agreed within 0.13 meV per atom in nine of ten, but about one magnetic run in fifty ended in another state."}, "notes": ["A learned potential took the relaxation's first steps, and DFT finished it. No distortion of lower symmetry was looked for, except any that an order of spins or orbitals brings, so the crystal may be unstable against one.", "The hull is built from a list of measured and predicted phases of these elements, in the same method. Most of those were relaxed by a learned potential and then loosely by DFT, which in a few left the potential's cell as it was.", "In our tests the cohesive energies of 22 transition metals missed by 0.4 eV per atom on average, and a compound carries its elements' errors in proportion.", "The states at the Fermi level are averaged over about 0.1 eV.", "A label such as La1 counts that element's sites, in the structure's order.", "The formation energy is relative to double hcp La, fcc Cu and fcc Ag.", "Our list of phases has no other structure of this formula, so none was compared."], "values": {"formation_energy_eV_per_atom": -0.201, "energy_above_hull_meV_per_atom": 20, "cohesive_energy_eV_per_atom": 3.94, "band_gap_eV": 0.0, "states_at_fermi_level_per_eV_per_atom": 0.59, "unenhanced_sommerfeld_coefficient_mJ_per_K2_per_mol_of_atoms": 1.39, "density_g_per_cm3": 7.31, "volume_Å3_per_atom": 21.8, "magnetic_order": "none", "dimensions_of_bonding": 3, "is_polar": false, "nearest_neighbours_Å": {"Cu–Cu": 2.47, "Cu–Ag": 2.62, "La–Cu": 3.12, "La–Ag": 3.2}, "neighbours": {"La1": "4 Ag at 3.20 Å, 8 Cu at 3.23 Å and 2 La at 3.87 Å", "La2": "10 Cu (6 at 3.12 and 4 at 3.25 Å), 2 Ag at 3.21 Å and 2 La at 3.82 and 3.92 Å", "Cu1": "2 Cu at 2.47 Å, 1 Ag at 2.62 Å and 6 La (2 at 3.12 and 4 at 3.23 Å)", "Cu2": "2 Cu at 2.47 Å, 1 Ag at 2.63 Å and 6 La (2 at 3.12, 2 at 3.23 and 2 at 3.25 Å)", "Ag": "3 Cu (1 at 2.62 and 2 at 2.63 Å) and 6 La (4 at 3.20 and 2 at 3.21 Å)"}, "lowest_mixture_of_other_formulas": [{"formula": "LaCu2", "space_group": "P6/mmm", "share_of_atoms": 0.75, "formation_energy_eV_per_atom": -0.195, "structure_is_from": "the Materials Project"}, {"formula": "LaAg2", "space_group": "Imma", "share_of_atoms": 0.25, "formation_energy_eV_per_atom": -0.3, "structure_is_from": "the Materials Project"}], "energy_above_that_mixture_meV_per_atom": 20}, "structure": {"cell": {"a": 7.738, "b": 8.855, "c": 15.276}, "sites": [["La", "8f", 0.25, 0.25, 0.25], ["La", "8g", 0.2467, 0, 0], ["Cu", "8i", 0, 0, 0.1617], ["Cu", "16m", 0, 0.2418, 0.0808], ["Ag", "8i", 0, 0, 0.3335]], "relaxed_in": "r²SCAN", "before_relaxation": {"source": "a calculated one from the Alexandria database", "space_group": "Fmmm", "cell": {"a": 7.667, "b": 8.96, "c": 15.433}, "sites": [["La", "8f", 0.25, 0.25, 0.25], ["La", "8g", 0.2468, 0, 0], ["Cu", "8i", 0, 0, 0.1616], ["Cu", "16m", 0, 0.2422, 0.0811], ["Ag", "8i", 0, 0, 0.3337]]}}, "notes_on_the_results": {"notes": ["The relaxed crystal is itself among the listed phases, one from Alexandria.", "No lower state came from starting with parallel or opposed spins."]}, "run_times": {"relaxation_and_ground_state": ["The learned potential PET-MAD, first guess at the structure, which DFT may not use (12 atoms): 12 s on 4 vCPUs (AMD EPYC).", "r²SCAN single point, 7 runs (12 atoms): from 13 s (144 k-points, light settings) to 30 s (128 k-points, spin-polarised, light settings) on 4 vCPUs (AMD EPYC), summing to 2.6 min.", "r²SCAN single point, 5 runs: from 16 s (12 atoms, 128 k-points, spin-polarised, light settings) to 39 s (24 atoms, 72 k-points, spin-polarised, light settings) on 16 vCPUs (AMD EPYC), summing to 2.0 min.", "r²SCAN relaxation (12 atoms, 189 k-points, 5 steps): 12 s on 16 vCPUs (AMD EPYC).", "r²SCAN single point with band energies (12 atoms, 189 k-points, bands at 160 k-points): 22 s on 16 vCPUs (AMD EPYC).", "Together these used 52 vCPU-minutes."]}}